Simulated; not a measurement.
{"formula": "Ba2HfSe2S2", "space_group": "I4/mmm", "property": "lattice thermal conductivity", "of": {"temperature_K": 300}, "method": {"name": "the phonons' Boltzmann equation with three-phonon, four-phonon and isotope scattering, and wave-like tunnelling between branches, on forces from r²SCAN+rVV10", "program": "The DFT code, phono3py 4.13 and FourPhonon 1.3, with our own scripts for the force constants", "known_error": "In our test of r²SCAN near 300 K on 44 crystals that are bonded in three dimensions, it lay typically 13% above single crystals' measured values and 50% above polycrystals', and one in ten was off by a factor of 2."}, "notes": ["The crystal is taken as perfectly ordered, and any mixing of its elements on one kind of site, as in a solid solution, would usually lower the conductivity, and greatly if their masses differ widely.", "The conductivity is a mean over directions, for the perfect lattice as it is at 0 K, whether or not that survives to this temperature.", "The force constants were fitted to the forces in 98 randomly displaced supercells, with Born charges found by perturbation theory with r²SCAN.", "The strongest bonds set the cubic forces' share, which says little of a loosely held atom.", "The carriers' medians are weighted by the heat that each mode carries, and that of the free path needn't be the product of the other two. These medians follow whichever modes still carry the heat, so more scattering can raise them.", "Branches are counted from the lowest at each wavevector.", "The phonons' mesh has 1,690 wavevectors, and a listed mode's share of the heat is that of all its equivalent wavevectors together. The modes nearest Γ also stand for the longer waves that the mesh misses, so their shares, and those of the lowest frequencies, depend on the mesh. The four-phonon rates are sampled at random, so the lifetime and share of a mode that is scattered mostly that way can be far off.", "Tunnelling between branches is in the conductivity, and is left out of the shares of the heat and of the medians.", "Wavevectors q are in the reciprocal axes of the conventional cell.", "The values leave out spin–orbit coupling.", "The remaining notes are on the crystal's structure and ground state.", "With spin–orbit coupling a gap in r²SCAN+rVV10 is usually too narrow, so it needn't be nearer the real one than the gap without."], "caution": "The crystal's structure or ground state is in some doubt; see the notes after the results.", "structure": {"cell": {"a": 4.939, "c": 16.352}, "sites": [["Ba", "4e", 0, 0, 0.3611], ["Hf", "2a", 0, 0, 0], ["Se", "4e", 0, 0, 0.1644], ["S", "4c", 0, 0.5, 0]], "relaxed_in": "r²SCAN+rVV10", "starting_structure": "a calculated one from the Alexandria database"}, "values": {"conductivity_W_per_m_K": 2.3, "conductivity_by_axis_W_per_m_K": {"a": 2.7, "b": 2.7, "c": 1.4}, "isotopically_pure_conductivity_W_per_m_K": 2.3, "conductivity_in_100_nm_grains_W_per_m_K": 1.8, "conductivity_by_axis_within_one_100_nm_grain_W_per_m_K": {"a": 2.2, "b": 2.2, "c": 0.92}, "frequency_below_which_heat_is_carried_in_100_nm_grains_cm-1": {"50%": 63, "90%": 157}, "percent_of_heat_by_the_lowest_three_branches_in_100_nm_grains": 50, "lattice_thermal_diffusivity_mm2_per_s": 1.6, "isochoric_heat_capacity_MJ_per_m3_K": 1.38, "heat_carriers": {"median_free_path_nm": 13, "median_speed_km_per_s": 2.2, "median_lifetime_ps": 7.7, "percent_of_heat_capacity_that_carries_half_the_heat": 2.4}, "frequency_below_which_heat_is_carried_cm-1": {"50%": 49, "90%": 153}, "percent_of_heat_by_frequency_cm-1": {"0 to 20": 12, "20 to 40": 28, "40 to 60": 18, "60 to 80": 7, "80 to 100": 6, "100 to 120": 6, "120 to 140": 9, "140 to 160": 6, "160 to 180": 3, "over 180": 5}, "percent_of_heat_by_branch": {"1": 19, "2": 21, "3": 20, "4": 1, "5": 2, "6": 1, "7 to 21": 36}, "modes_that_carry_the_most_heat": [{"branch": 3, "at": "q = (1/13, 0, 1/5)", "equivalent_wavevectors": 8, "frequency_cm-1": 27, "speed_km_per_s": 4.0, "lifetime_ps": 26, "percent_of_heat": 3.1}, {"branch": 1, "at": "q = (1/13, 0, 0)", "equivalent_wavevectors": 4, "frequency_cm-1": 10, "speed_km_per_s": 1.9, "lifetime_ps": 160, "percent_of_heat": 2.9}, {"branch": 3, "at": "q = (1/13, 0, 0)", "equivalent_wavevectors": 4, "frequency_cm-1": 24, "speed_km_per_s": 4.3, "lifetime_ps": 28, "percent_of_heat": 2.4}, {"branch": 1, "at": "q = (0, 0, 1/5)", "equivalent_wavevectors": 2, "frequency_cm-1": 8, "speed_km_per_s": 1.9, "lifetime_ps": 350, "percent_of_heat": 2.0}, {"branch": 2, "at": "q = (0, 0, 1/5)", "equivalent_wavevectors": 2, "frequency_cm-1": 8, "speed_km_per_s": 1.9, "lifetime_ps": 350, "percent_of_heat": 2.0}, {"branch": 3, "at": "q = (1/13, 0, 2/5)", "equivalent_wavevectors": 8, "frequency_cm-1": 38, "speed_km_per_s": 3.5, "lifetime_ps": 23, "percent_of_heat": 1.6}, {"branch": 3, "at": "q = (1/13, 1/13, 1/5)", "equivalent_wavevectors": 8, "frequency_cm-1": 34, "speed_km_per_s": 3.7, "lifetime_ps": 17, "percent_of_heat": 1.6}, {"branch": 2, "at": "q = (1/13, 1/13, 1/5)", "equivalent_wavevectors": 8, "frequency_cm-1": 22, "speed_km_per_s": 2.5, "lifetime_ps": 29, "percent_of_heat": 1.2}], "heat_capacity_weighted_anharmonic_linewidth_percent_of_frequency": 3.3, "cubic_forces_at_classical_thermal_displacements_percent_of_harmonic": 17, "four_phonon_percent_of_heat_carrying_phonons_scattering": 15, "tunnelling_percent_of_conductivity": 8}, "ground_state": {"method": "r²SCAN+rVV10", "program": "dft", "energy_above_hull_meV_per_atom": 0, "magnetic_order": "none"}, "notes_on_the_results": {"notes": ["The conductivity would be 21% higher without four-phonon scattering, and 1% lower in the relaxation-time approximation.", "Our own correction for the longest sound waves, which phono3py's mesh samples poorly, gives 7% of the conductivity.", "The grains' walls are taken to scatter every phonon. The conductivity in grains includes 0.18 W/(m K) of tunnelling, which was calculated again with the walls' scattering added to the modes' widths. The values by axis within one grain include tunnelling.", "Tunnelling isn't calculated again for the mean values without four-phonon scattering and with one isotope of each element, but is held at 0.18 W/(m K).", "By the fitted force constants, the lowest optical mode at Γ is 62 cm⁻¹, moving the atoms mostly perpendicular to c, with 92% of its kinetic energy on Ba; and the lowest mode of the waves that double the cell, at the zone-boundary point q = (0, 0, 1), is 27 cm⁻¹, moving the atoms mostly perpendicular to c, with 39% of its kinetic energy on Ba, 33% on Hf, 17% on Se and 12% on S. Under 40 cm⁻¹ the fit can be off by tens of cm⁻¹, and can hide a weak instability. A mode can be low because its atoms are heavy, so these shares needn't show which atom is held most loosely.", "A separate calculation of its harmonic spectrum, by frozen waves, found no imaginary mode at its own wavevectors.", "The remaining notes are on the crystal's structure and ground state.", "At its size, the gap in r²SCAN+rVV10 is typically 20 to 40% too narrow, by our tests, and can be under half the real one."]}, "run_times": {"this_property": ["Drawing of randomly displaced supercells: 1 s on 4 vCPUs (Intel Xeon).", "r²SCAN+rVV10 single point, 62 runs: from 7 s (35 atoms, 6 k-points) to 16 s (35 atoms, 12 k-points) on 16 vCPUs (AMD EPYC), summing to 12 min.", "r²SCAN+rVV10 single point, 40 runs: from 17 s (21 atoms, 12 k-points) to 27 s (28 atoms, 2×2×2 k-mesh) on 4 vCPUs (AMD EPYC), summing to 15 min.", "r²SCAN DFPT permittivity and Born charges with their ground state (7 atoms, 147 k-points, further k-points of its own for the field's response): 23 s on 16 vCPUs (AMD EPYC).", "phono3py and FourPhonon, phonon Boltzmann transport with three-phonon scattering and randomly sampled four-phonon processes, after a fit of force constants to given forces (7 atoms, 1,690 three-phonon q-points): 4.4 min on 16 vCPUs (AMD EPYC).", "Together these used 5.4 vCPU-hours."]}}